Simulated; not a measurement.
{"formula": "C11H15BO3", "space_group": "P-1", "property": "orbital make-up of the electronic states", "method": {"name": "r²SCAN+rVV10, with Löwdin's projections of the states", "program": "our DFT code", "known_error": "In our tests on 61 crystals, our DFT code and VASP agreed within 0.05 eV on a centre and 1 point on a share nine times in ten, but another choice of orbitals often changes a share by 10 to 60% of itself, and typically moves a centre by 0.1 eV, or by 0.3 for an early metal's d and 0.7 for a metal's p."}, "notes": ["Our DFT code projects the states on free atoms' orbitals, made orthogonal by Löwdin's method, and our own script averages over energy, so counts and shares are approximate.", "A shell's centre is the mean energy of the middle 80% of its filled states, over all its element's atoms, and its marks are the means around their 10% and 90% points. Its count includes its share of the bonds, so a formally empty shell has one too.", "Energies are from the valence-band top, and states are counted down to −12 eV. A shell may have gaps between its marks, so its centre is a mean and needn't be a level. Weight in a distant band can pull a mark far out, and the centre too.", "The shares of the highest filled and the lowest empty state are means over any states that are degenerate with them. Those within 0.3 eV can differ, since a flatter band nearby can outweigh that state.", "The rest of the states lies in shells that aren't named, such as most elements' outer s, or in no orbital, as between the atoms.", "The remaining notes are on the crystal's structure and ground state.", "In a crystal of molecules, the gap in r²SCAN+rVV10 was typically 35 to 45% narrower than by G₀W₀ in our tests."], "caution": "Some of these results are doubtful; see the notes after them.", "structure": {"cell": {"a": 7.617, "b": 8.328, "c": 8.529, "alpha": 78.83, "beta": 69.42, "gamma": 79.79}, "sites": [["C", "2i", 0.0403, 0.3003, 0.1754], ["C", "2i", 0.078, 0.4515, 0.2249], ["C", "2i", 0.0785, 0.7409, 0.3356], ["C", "2i", 0.0912, 0.4467, 0.717], ["C", "2i", 0.095, 0.2991, 0.6597], ["C", "2i", 0.1719, 0.7055, 0.7362], ["C", "2i", 0.2479, 0.4935, 0.2215], ["C", "2i", 0.2474, 0.6399, 0.2778], ["C", "2i", 0.2533, 0.5241, 0.7225], ["C", "2i", 0.2567, 0.7985, 0.8227], ["C", "2i", 0.3074, 0.0981, 0.0959], ["H", "2i", 0.0737, 0.3119, 0.0376], ["H", "2i", 0.0809, 0.8553, 0.3776], ["H", "2i", 0.1873, 0.7693, 0.6079], ["H", "2i", 0.1775, 0.9208, 0.8378], ["H", "2i", 0.2091, 0.1154, 0.4064], ["H", "2i", 0.2711, 0.0765, -0.0108], ["H", "2i", 0.2504, 0.7337, 0.9487], ["H", "2i", 0.2939, 0.467, 0.8342], ["H", "2i", 0.3777, 0.6749, 0.2783], ["H", "2i", 0.3792, 0.4135, 0.1781], ["H", "2i", 0.3729, -0.0163, 0.1492], ["H", "2i", 0.38, 0.5095, 0.6125], ["H", "2i", 0.4077, 0.1898, 0.0505], ["H", "2i", 0.4034, 0.8158, 0.7491], ["H", "2i", 0.4694, 0.9128, 0.4032], ["B", "2i", 0.28, 0.1813, 0.5894], ["O", "2i", 0.142, 0.1496, 0.227], ["O", "2i", 0.2958, 0.0817, 0.4725], ["O", "2i", 0.4286, 0.1716, 0.6455]], "relaxed_in": "r²SCAN+rVV10", "starting_structure": "a measured one from the Crystallography Open Database"}, "values": {"filled_shells": {"C 2p": {"electrons_per_atom": 2.9, "centre_eV": -4.45, "lower_mark_eV": -8.8, "upper_mark_eV": -1.1}, "H 1s": {"electrons_per_atom": 0.7, "centre_eV": -5.33, "lower_mark_eV": -10.2, "upper_mark_eV": -2.1}, "B 2p": {"electrons_per_atom": 1.3, "centre_eV": -5.11, "lower_mark_eV": -8.6, "upper_mark_eV": -2.3}, "O 2p": {"electrons_per_atom": 4.7, "centre_eV": -4.3, "lower_mark_eV": -8.4, "upper_mark_eV": -1.5}}, "shares_within_0.3_eV_of_the_valence_band_top_percent": {"C 2p": 87, "H 1s": 7, "O 2p": 4, "the rest": 1}, "shares_within_0.3_eV_of_the_conduction_band_bottom_percent": {"C 2p": 72, "B 2p": 13, "O 2p": 6, "H 1s": 2, "the rest": 6}, "shares_of_the_highest_filled_state_percent": {"C 2p": 88, "H 1s": 7, "O 2p": 4, "the rest": 1}, "shares_of_the_lowest_empty_state_percent": {"C 2p": 72, "B 2p": 13, "O 2p": 6, "H 1s": 3, "the rest": 6}}, "ground_state": {"method": "r²SCAN+rVV10", "program": "our DFT code", "energy_above_hull_meV_per_atom": 150, "magnetic_order": "none"}, "notes_on_the_results": {"notes": ["What a shell has below the lowest energy that is counted, as in the 2s bands of N, O and F, is left out, so its count can be short. That limit may run through a band here, so the marks and centres of H 1s may depend on it.", "The remaining notes are on the crystal's structure and ground state.", "Its volume ends 9% smaller than in the measured structure from which it began. The calculation leaves out thermal and zero-point expansion."]}, "run_times": {"this_property": ["Our DFT code, r²SCAN+rVV10 single point with density of states (60 atoms, 48 k-points, 392-point k-mesh for the density of states): 1.7 min on 16 vCPUs (AMD EPYC)."]}}